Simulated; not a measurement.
{"formula": "Bi3AsTe6", "space_group": "R3m", "property": "second-order optical susceptibility", "method": {"name": "r²SCAN perturbation theory to third order, for the electrons at low frequency with the ions held, on the structure from r²SCAN+rVV10", "program": "The DFT code, with our own scripts for the figures over directions", "known_error": "The error of these figures isn't known, since our tests against measurement counted no such run."}, "notes": ["The response has local fields but no excitons, and keeps r²SCAN's own gap, which is about 0.5 eV on its k-mesh, though a mesh can miss the band edges.", "Where a cation has a lone pair, as Pb, Bi and Sn can, r²SCAN can greatly overstate the polar distortion, as it did in PbTiO₃ and Sn₂P₂S₆.", "The remaining notes are on the crystal's structure and ground state.", "Without spin–orbit coupling, the gap in r²SCAN+rVV10 of a compound of Pb, Bi or Po can be far wider than the real one, as it is in PbTe and Bi₂Te₃.", "With spin–orbit coupling a gap in r²SCAN+rVV10 is usually too narrow, so it needn't be nearer the real one than the gap without."], "caution": "Some of these results are doubtful; see the notes after them.", "structure": {"cell": {"a": 4.304, "c": 62.139}, "sites": [["Bi", "3a", 0, 0, 0], ["Bi", "3a", 0, 0, 0.1056], ["Bi", "3a", 0, 0, 0.506], ["As", "3a", 0, 0, 0.6049], ["Te", "3a", 0, 0, 0.2009], ["Te", "3a", 0, 0, 0.2998], ["Te", "3a", 0, 0, 0.4107], ["Te", "3a", 0, 0, 0.6952], ["Te", "3a", 0, 0, 0.8058], ["Te", "3a", 0, 0, 0.9148]], "relaxed_in": "r²SCAN+rVV10", "starting_structure": "a calculated one, made by putting other elements into a structure from the Materials Project or the Crystallography Open Database and relaxing it with the learned potential PET-OMat"}, "values": {"powder_d_pm_per_V": null, "largest_d_with_pump_and_harmonic_polarised_alike_pm_per_V": null}, "ground_state": {"method": "r²SCAN+rVV10", "program": "dft", "energy_above_hull_meV_per_atom": 21, "magnetic_order": "none"}, "notes_on_the_results": {"notes": ["This run failed a check, so its figures are only in these notes, as calculated, and aren't given as values. In r²SCAN+rVV10 the least direct gap is only 0.47 eV, under our limit of 0.7 eV, below which a response of third order depends strongly on the gap, and may not be converged.", "d = χ⁽²⁾/2 in pm/V, with x along a and z along c: d₂₂ = −642, d₃₁ = +355, d₃₃ = −51.6, and symmetry gives the rest.", "Kurtz and Perry's root mean square over orientations, as for a powder, is 560 pm/V. With the pump and its harmonic polarised alike, d reaches 853 pm/V, at θ = 69° from z and φ = 30° from x.", "The electrons' refractive index at low frequency is 5.792 for light polarised across c and 4.615 along it. Miller's ratio, the powder's d over the cube of the mean susceptibility of 28.5, is 0.024 pm/V. The run bounds its own numerical error at 6.99 pm/V in an entry of d.", "A polar vibration, at 12 cm⁻¹, is too near zero to tell whether the crystal would distort.", "Spin–orbit coupling, which this response leaves out, closes the crystal's calculated gap, and if it closes the real one these values don't hold."]}, "run_times": {"this_property": ["r²SCAN DFPT Raman tensors and χ⁽²⁾ with their ground state (10 atoms, 49 k-points, 1,323-point k-mesh for the density and further k-points of its own for the field's response): 99 s on one H100 GPU."]}}